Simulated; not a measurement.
{"fragment": "SiBr2N(CH3)2", "formula": "SiC2H6NBr2", "face": "Mo₃Si(110)", "about": "Part of a network of reactions for the thermal atomic layer deposition of Mo3Si on itself. The slab was cut from the crystal at rev-vdW-DF2's lattice (a = 4.891 Å), and is 6.7 Å thick, with its lowest 44% of atoms held and Si outermost. In rev-vdW-DF2 it had the lowest surface energy of 15 endings of 5 low-index faces that aren't polar, each in its smallest cell, at chemical potentials midway between those of the film's equilibria with its two neighbouring solids. In rev-vdW-DF2's tests of this slab with Cl, CO and an adatom, a finer k-mesh than the energies' moved an energy of adsorption by up to 0.008 eV (0.5%), a wider cell (where the site was the same) by 0.005 eV (0.3%), and more held layers by 0.05 eV (3.1%), where the percentages are of those energies' mean size.", "method": "Plane-wave PAW DFT. rev-vdW-DF2 made the structures and vibrations, from starts that learned potentials proposed, and r²SCAN+rVV10, optB88-vdW and RPBE are single points on those structures. optB88-vdW is close kin to rev-vdW-DF2, so their agreement shows little, and RPBE has no dispersion, so it binds large fragments too weakly. A star marks what is adsorbed. Each fragment is alone in its cell on a clean face, where a film that grows is crowded and rough. Energies are electronic, with no zero-point energy unless they say so. The slab is Mo48Si24, with its lowest 32 atoms held, in a cell of 1.35 nm² by 25 Å, with a dipole correction. Its k-mesh is 2×2 shifted for structures and 3×3 shifted for energies, which are extrapolated from a Gaussian smearing of 0.2 eV. Each energy had a search for lower electronic states. rev-vdW-DF2's also tested for a magnet, and the other methods have spin only where it found one. Free molecules and solids were relaxed in rev-vdW-DF2 too, in cells and meshes of their own, and each method has one cutoff for them and the slab. Atoms count as bonded within 1.22 times the sum of their covalent radii plus 0.1 Å, and hollows of different stacking aren't told apart. Wavenumbers are with the slab held still, so by the reduced mass the stretch of a bond to one of its atoms is too low, by up to about half where that atom is much the lighter.", "search": "The learned potential PET-MAD relaxed 112 starts, which were made by docking it at random sites. It then tried 96 changes to the lowest. Another learned potential relaxed 144 more starts. DFT relaxed 5 of the proposed structures.", "known_errors": ["Against 9 binding energies of H, O and small molecules on Ru, Rh and Ir, derived from measurements, the mean absolute error was 0.33 eV (29% of the mean size) in rev-vdW-DF2, 0.49 (43%) in r²SCAN+rVV10, 0.33 (29%) in optB88-vdW and 0.29 (25%) in RPBE. In rev-vdW-DF2, all of them were too strong. RPBE's error is mostly that of NH₃ and two alkanes, which it binds too weakly or not at all. In rev-vdW-DF2, 7 differences between them of over 0.2 eV (0.61 on average) were 25% off, and 100% had the right sign. So rev-vdW-DF2 missed our pass mark (0.2 eV and 25%, with differences under 50% off and 85% right in sign). Trends between faces are barely tested. No measured case had a halogen, a precursor or a large ligand, or was on Mo or a compound.", "A random 75 early fragments were searched again, about three times as hard and from another seed. In rev-vdW-DF2 that found a state over 0.1 eV lower (3% of a mean formation energy) in 6 of them, by at most 0.8 eV. The larger ones among them had had about 50 to 65 starts on PET-MAD, where later ones have 112."], "first_starts_that_became_something_else_on_PET-MAD": {"SiBrN(CH3)2* + Br*": 24, "SiN(CH3)2* + 2 Br*": 5}, "formation_energy_eV": {"reaction": "2 CH4(g) + NH3(g) + SiH4(g) + 2 HBr(g) → SiBr2N(CH3)2* + 5.5 H2(g)", "rev-vdW-DF2": -2.06, "r²SCAN+rVV10": -1.9, "optB88-vdW": -2.13, "RPBE": 0.08, "range": "2.21 eV, 143% of their mean size (0.23 eV without RPBE)", "signs": "differ, but only by RPBE's"}, "in_rev-vdW-DF2": {"bonded": "N to 1 Si; Si to 1 Mo and 1 Si; Br to 1 Mo", "bonds_to_the_slab_Å": {"N5–Si(s)": [1.98], "Si10–Mo(s)": [2.49], "Si10–Si(s)": [2.65], "Br12–Mo(s)": [2.85]}, "own_bonds_Å": {"C1–N5": 1.49, "N5–C6": 1.48, "N5–Si10": 1.91, "Si10–Br11": 2.29, "Si10–Br12": 2.39}, "bader_charge_e": -0.56, "bader_charges_e": {"C1": 0.28, "N5": -1.49, "C6": 0.29, "Si10": 1.43, "Br11": -0.65, "Br12": -0.58}, "work_function_eV": {"clean": 4.7, "with_it": 4.49}, "d_band_centre_of_the_bonded_atoms_when_clean_eV": -0.28, "largest_move_of_a_slab_atom_Å": 0.13, "wavenumbers_cm-1": "36 43 66 86 106 120 136 166 196 213 256 266 296 347 365 397 473 515 875 1005 1071 1102 1138 1203 1378 1405 1416 1422 1438 1441 2917 2929 2996 2998 3016 3023", "poses_and_their_eV_above_it_on_the_structures_mesh": [["N to 1 Si; Si to 1 Mo and 1 Si; Br to 1 Mo", 0.0], ["N to 1 Si; Si to 1 Mo and 1 Si", 0.09], ["Si to 1 Mo; Br to 1 Mo (×2)", 0.17], ["N to 1 Mo; Si to 2 Mo and 1 Si", 0.2], ["Si to 1 Mo; Br to 1 Mo", 0.34]], "structure_Å": "C1 0.00 0.00 2.45; H2 0.08 -0.08 3.54; H3 -1.02 -0.25 2.12; H4 0.70 -0.70 1.98; N5 0.32 1.39 2.03; C6 -0.54 2.33 2.80; H7 -1.59 2.01 2.69; H8 -0.26 2.32 3.86; H9 -0.43 3.35 2.40; Si10 2.22 1.58 1.87; Br11 2.99 0.81 3.88; Br12 2.28 3.93 2.29; Si(s) 0.27 1.68 0.07; Mo(s) 2.71 0.90 -0.47; Mo(s) 1.87 3.88 -0.52"}, "run_times": ["a search for a fragment's poses with the learned potential PET-MAD (84 atoms): 596 s on 16 vCPUs (AMD EPYC).", "relaxations with a learned potential, and not DFT (84 atoms): 22 s on one shared H100.", "rev-vdW-DF2 relaxation of a slab, 6 runs (72 to 84 atoms): 31 to 753 s each on 16 vCPUs (AMD EPYC, Intel Xeon).", "rev-vdW-DF2 single point on a slab, with a search for lower electronic states, 4 runs (72 to 84 atoms): 15 to 420 s each on 16 vCPUs (AMD EPYC).", "r²SCAN+rVV10 single point on a slab, with a search for lower electronic states, 2 runs (72 to 84 atoms): 108 to 211 s each on 16 vCPUs (AMD EPYC, Intel Xeon).", "optB88-vdW single point on a slab, with a search for lower electronic states, 2 runs (72 to 84 atoms): 43 to 46 s each on 16 vCPUs (AMD EPYC).", "RPBE single point on a slab, with a search for lower electronic states, 2 runs (72 to 84 atoms): 35 to 49 s each on 16 vCPUs (AMD EPYC).", "rev-vdW-DF2 force constants of an adsorbate by finite differences in the DFT code, 2 runs (84 atoms): 1,279 to 3,000 s each on 16 vCPUs (Intel Xeon)."]}